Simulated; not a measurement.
{"formula": "ZnS", "space_group": "F-43m", "property": "piezoelectric response", "method": {"name": "r²SCAN, from the Berry phases and stresses of strained cells, the Born charges and the vibrations at Γ, at 0 K", "program": "dft", "known_error": "In our tests of r²SCAN on three crystals like wurtzite, d₃₃ was 2 to 20% from the measured one, and a soft crystal's coefficients, or those whose electrons' and atoms' parts largely cancel, can be much further off."}, "notes": ["The coefficients are the independent ones of one domain, in Voigt's notation, with x along a and y in the plane of a and b. e is for a held strain, and d for a free crystal.", "The remaining notes are on the crystal's structure and ground state.", "The gap in r²SCAN is typically 20 to 30% too narrow, by our tests."], "caution": "Some of these results are doubtful; see the notes after them.", "structure": {"cell": {"a": 5.39}, "sites": [["Zn", "4a", 0, 0, 0], ["S", "4c", 0.25, 0.25, 0.25]], "relaxed_in": "r²SCAN", "starting_structure": "a measured one from the Crystallography Open Database"}, "values": {"largest_longitudinal_e_C_per_m2": 0.15, "largest_longitudinal_d_pC_per_N": 1.5, "largest_shear_d_pC_per_N": 2.5, "size_of_hydrostatic_d_pC_per_N": 0.0, "largest_longitudinal_g_mV_m_per_N": 19.2, "largest_thickness_coupling_k2_percent": 0.2, "largest_shear_thickness_coupling_k2_percent": 0.4, "largest_clamped_film_e31f_C_per_m2": 0.13, "largest_harvesting_figure_GPa": 0.2, "e_C_per_m2": {"e14": 0.13}, "d_pC_per_N": {"d14": 2.5}, "elastic_constants_GPa": {"C11": 108, "C12": 64.4, "C44": 50.1}}, "measured": ["Measured: C11 103.2 GPa (zincblende, 293 K, resonance method).", "Measured: C11 103.2 GPa (cubic, single crystal).", "Measured: C11 107.9 GPa (cubic, single crystal, 298 K).", "Measured: C12 65 GPa (cubic, single crystal).", "Measured: C12 64.6 GPa (cubic).", "Measured: C12 66.6 GPa (zincblende).", "Measured: C44 45.1 GPa (cubic, single crystal, 302 K).", "Measured: C44 43.6 GPa (cubic, single crystal).", "Measured: C44 44.83 GPa (zinc blende).", "Measured: piezoelectric coefficient d14 3.18 pC/N (sphalerite, single crystal).", "Measured: piezoelectric coefficient d14 -3.2 pC/N (zincblende).", "Measured: piezoelectric coefficient d14 3.18 pC/N (cubic, single crystal, 298 K).", "Measured: piezoelectric coefficient e14 0.147 C/m² (zincblende)."], "ground_state": {"method": "r²SCAN", "program": "dft", "energy_above_hull_meV_per_atom": 0, "magnetic_order": "none"}, "notes_on_the_results": {"notes": ["The longitudinal e is largest in size along [111], at +0.15 C/m². Of that, −0.76 comes from the electrons with the atoms held, and +0.91 from the atoms' shifts, which follow the vibration at 273 cm⁻¹ (67% S and 33% Zn, by kinetic energy).", "A plate's most nearly longitudinal thickness vibration has a coupling k² of up to 0.2%, with the plate's normal along [111]. Along it, the static permittivity with the cell held is 8.5, and the stiffness against stretching is 146 GPa. A shear thickness vibration's k² is up to 0.4%, with the normal along [110].", "In a film that its substrate holds in the plane, the transverse coefficient e₃₁,f, which is the charge on its faces for a stretch in the plane, is up to 0.13 C/m² in size, with the film's normal along [001]. The harvesting figure e₃₁,f²/ε is up to 0.2 GPa, with the normal along [001], where the film's relative permittivity is 8.5.", "In size, the largest longitudinal d is 1.5 pC/N, along [111]. The largest voltage coefficient g of a plate with electrodes on its faces, which is d over the free crystal's permittivity, both along its normal, is 19.2 mV m/N, along [111]. The largest shear coefficient of any cut is 2.5 pC/N in size, with the field along [001], and the shear in the plane normal to the field. The crystal isn't polar, so an equal pressure on all sides gives no polarisation.", "The electrons' and the atoms' parts largely cancel, so e and the figures that follow from it are rough."]}, "run_times": {"this_property": ["r²SCAN DFPT Γ-point phonons, permittivity and Born charges with their ground state (2 atoms, 7×7×7 k-mesh, 8×8×8 k-mesh for the field's response in a reduced basis): 71 s on 4 vCPUs (Intel Xeon).", "r²SCAN single point with Berry-phase polarisation, 3 runs (2 atoms, 7×7×7 k-mesh): 2 to 5 s each on 4 vCPUs (AMD EPYC), summing to 11 s.", "Together these used 5.5 vCPU-minutes."]}}